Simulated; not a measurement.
{"formula": "SrPbMnCl6", "space_group": "P-31c", "property": "refractive index and optical absorption", "method": {"name": "r²SCAN+U+rVV10 by independent particles, moved to HSE06's gap, without excitons, local fields, phonons or spin–orbit coupling", "program": "dft", "known_error": "We have no test on magnets, and in our tests on 54 other crystals with direct gaps over 1.2 eV, it missed the refractive index measured below the gap by 3% on average."}, "notes": ["In a magnet one shift for all transitions is crude, and those within an ion's own shell, which colour many such crystals, are missing. If p, d or f levels of Pb form a band edge, spin–orbit coupling mixes them, which can brighten a weak or forbidden transition, though not one that parity forbids, and can shrink the spread between polarisations.", "Spin–orbit coupling, which is left out, narrows the band gap by an estimated 0.87 eV, and may move the onsets by as much.", "The onsets share the error of HSE06's gap. In our tests on 44 magnetic insulators of 3d metals, HSE06 missed the measured gap, mostly an edge of absorption, by 0.7 eV on average, and was usually too wide.", "The remaining notes are on the crystal's structure and ground state.", "In our tests on five chlorides and bromides, the gap in r²SCAN with a U was up to 1.5 eV too narrow.", "With spin–orbit coupling a gap in r²SCAN+U+rVV10 is usually too narrow, so it needn't be nearer the real one than the gap without.", "r²SCAN+U+rVV10 can choose the wrong magnetic order, or give one to a crystal that really has none."], "structure": {"cell": {"a": 6.98, "c": 12.044}, "sites": [["Sr", "2c", "1/3", "2/3", 0.25], ["Pb", "2b", 0, 0, 0], ["Mn", "2d", "2/3", "1/3", 0.25], ["Cl", "12i", 0.0364, 0.368, 0.628]], "relaxed_in": "r²SCAN+U+rVV10 (U = 1.7 eV on Mn)", "starting_structure": "a calculated one from the Alexandria database"}, "values": {"refractive_index_at_long_wavelengths": 1.85, "electronic_permittivity": 3.42, "refractive_index_at_589_nm": 1.89, "refractive_index_at_589_nm_by_polarisation": {"across c": 1.9, "along c": 1.87}, "birefringence_at_long_wavelengths": 0.032, "birefringence_at_589_nm": 0.033, "abbe_number": 27, "onset_of_direct_absorption_at_1_per_μm_eV": 4.75, "onset_above_band_gap_eV": 0.08, "onset_of_direct_absorption_at_10_per_μm_eV": 4.94, "direct_absorption_at_589_nm_per_μm": 0, "efficiency_of_an_ideal_solar_cell_0.5_μm_thick_by_direct_absorption_percent": 0.0}, "ground_state": {"method": "r²SCAN+U+rVV10", "program": "dft", "energy_above_hull_meV_per_atom": 62, "magnetic_order": "antiferromagnetic"}, "notes_on_the_results": {"notes": ["Every transition is moved up by 0.65 eV, which makes the least direct gap 4.68 eV, as in HSE06. That is also its band gap.", "The transition across r²SCAN+U+rVV10's least direct gap, at H, is weak: its Kane energy 2|p|²/m is 0.44 eV, as a mean over polarisations (0.66 across c and 0.00 along c). The first transition at that point whose mean Kane energy is 1 eV or more lies 0.41 eV higher.", "Some polarisation reaches 1 per μm at 4.72 eV, and at 4.85 eV all of them do, a spread of 0.13 eV. By axis, it is first reached at 4.72 eV across c and 4.85 eV along c.", "Up to 12 eV, the mean ε₂, smoothed by 0.1 eV, has peaks of 2.7 at 5.4 eV, 4.5 at 7.0 eV and 3.9 at 10.7 eV."]}, "run_times": {"this_property": ["HSE06 single point with band energies (18 atoms, 12 k-points, bands at 4 k-points, spin-polarised): 1.8 min on 16 vCPUs (Intel Xeon).", "r²SCAN+U+rVV10 single point with independent-particle optics (18 atoms, 75 k-points, 191 bands, k·p interpolation between the k-points, spin-polarised): 1.8 min on 16 vCPUs (Intel Xeon).", "r²SCAN+U+rVV10 single point with independent-particle optics (18 atoms, 75 k-points, 1 k-point for the optics, 64 empty bands, spin-polarised): 1.7 min on 16 vCPUs (Intel Xeon).", "Together these used 85 vCPU-minutes."]}}